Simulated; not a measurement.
{"defect": "interstitial H", "place": "4.5 Å into the InP from interface 2, the lower cation-terminated (001) face of InP under HfO₂", "stack": "HfO₂ on In-terminated InP(001)", "series": ["interstitial H in a stack of HfO₂ on In-terminated InP(001), by its depth at interface 2, the lower cation-terminated (001) face of InP under HfO₂"], "model": "The clean cell has 221 atoms and is 11.8 × 11.8 Å in the plane. It repeats 16 Å of InP and 12 Å of amorphous HfO₂, with no vacuum. The cell is a periodic stack of 16 Å of InP(001), at its own r²SCAN lattice in the plane, and 12 Å of amorphous HfO₂, of about 9.7 g/cm³. The channel's two faces have 36 In–O and 2 In–H bonds. Two of the crystal's own bonds beside them have opened. The film has just enough oxygen to close every shell. The learned potentials NEP89 and PET-MAD melted the film and cooled it over about 160 ps, with restraints that kept the faces' chosen bonds, the layers and a small dipole, and kept it from crystallising. It was chosen from several such quenches for a clean gap and a weak field in the channel, in r²SCAN. r²SCAN made and undid 24 defects in it, to let it settle, and relaxed its atoms and its period. A real interface has many local structures, and this is only one model.", "method": "Plane-wave PAW DFT in our DFT code, with waves that fade out about a cutoff of 510 eV and end at 561, the one k-point (¼, ¼, ¼) and 0.01 eV of Gaussian smearing. The meta-GGA r²SCAN and the screened hybrid HSE06 each relaxed all the atoms, at a fixed lattice. The learned potential PET-MAD, which knows no charge, relaxed 74 starts near this site and proposed 32 forms. Rough neutral single points, and then the relaxed states' orbitals, suggested which charges could be stable with the Fermi level between about -0.2 and 1.6 eV on HSE06's scale below. No charge past ±4 was tried, nor past ±2 in a cell that differs from the clean one only by an O atom or an added H. r²SCAN relaxed the likeliest forms, and some that were built by rule, with the charge +1, 0 or −1. In each charge that it held, it also relaxed any new form among the lowest two that another learned potential found from those forms and 32 or more distortions. That search had two rounds, whose starts and forms are counted together, repeats included. The second had more and other distortions, and handed up to twice as many forms to r²SCAN. HSE06 relaxed the lowest of them and further starts, with the charge +1, 0 or −1. Each charge's lowest state was then solved again, in every functional, with a free spin and a search for lower electronic states. A charge counts only if it stays at the defect. Its periodic images are removed by this study's own solution of Komsa and Pasquarello's model, with a Gaussian charge and a fitted dipole between layers of calculated permittivity, lined up at the far atoms. As a check, HSE06 relaxed each state again in a cell of twice the area, without that search. A layer's band edges are calculated apart, in the same functional on a k-mesh, and lined up by the potential at its inner atoms. They are the bulk material's, and lack a thin layer's confinement, though a monolayer's are those of the lone sheet. A crystal's have r²SCAN's shift from spin–orbit coupling, which nothing else has, and a glass's lie in the tails of its bands. No energy has vibrations or temperature.", "known_errors": "Against 10 measured levels of dangling bonds at Si and SiC under SiO₂, HSE06 was 0.58 eV off on average (28% of the gap). That failed our check, as it did no better between like cases than predicting no change. On Si its +1/0 levels were on average 0.31 eV too low (28%), and its 0/−1 levels 0.13 eV too high (12%). On SiC those of a C adatom over a second-layer C, which may not be the measured centre, were 2.01 eV too high (62%). Against 46 measured levels of main-group defects in bulk crystals, placed in the middle of such stacks' channels, HSE06 gave a value for 43, and was 0.13 eV off on average (7% of the gap). That missed our marks, but beat predicting no change between like cases. Against 24 measured levels of transition metals placed likewise, HSE06 was 0.18 eV off on average (13% of the gap). That passed our check. Against 9 measured levels in insulators, which are less surely assigned, HSE06 gave a value for 7, and was 0.54 eV off on average (8% of the insulator's calculated gap), mostly too low. That missed our marks, but beat predicting no change between like cases. Against 36 measured valence offsets at insulators, HSE06 was 0.73 eV off on average (36% of their size), mostly too low. That missed our marks, but beat predicting no change between like cases. HSE06's isotropic hyperfine couplings were a median of 22% from 9 measured ones. That missed our marks, but beat predicting no change between like cases. This stack's HSE06 barrier for holes from InP into amorphous HfO₂, as a mean over its interfaces, is 0.15 eV (8%) under one laboratory's measurement. This stack's HSE06 barrier for electrons from the valence edge of InP into amorphous HfO₂, as a mean over its interfaces, is 0.01 eV (0%) over one laboratory's measurement. A 4×4 k-mesh moved r²SCAN's formation energies of seven defects by up to 0.03 eV (about 1%) in a stack on Si that is 12 Å wide, and a Si vacancy's by 0.18 eV (about 5%) in one of 11 Å. The search for forms had one round unless the method says two, and it can miss a lower one, above all in a glass. After one round, a harder search put some charge over 0.1 eV lower in r²SCAN in 18 of 70 random defects, by 0.55 eV on average (19% of those formation energies) and up to 1.3. After two, a third round did so in 8 of 50 others, by 0.47 eV on average (23% of those formation energies) and up to 1.0. A state with fewer than two unpaired electrons had our DFT code's light search for lower electronic states, and its standard one lowered none of 180 such states. In 139 defects, VASP's r²SCAN levels on the same structures differed by 0.02 eV on average (0.8% of the first layer's HSE06 gap).", "notes": ["In HSE06's charge +1 one of the stack's own H atoms has left its bond (In6–H110) to form H₂, which makes another defect. Its energy and levels include that reaction.", "In charge +1 it lies 0.3 Å into the amorphous HfO₂ from interface 2, the lower cation-terminated (001) face of InP under HfO₂.", "In charge −1 it lies 1.4 Å into the InP from interface 2, the lower cation-terminated (001) face of InP under HfO₂.", "At a level outside the gap of InP, one of the two charges would in time give its carrier to those bands. It stays at the defect here, since this thin cell's gap is wider or its own atoms hold it.", "In the cell of twice the area, the stack rearranged far from the defect in charge +1, so that gives no check."], "conventions": "Edges, levels and orbitals count from each functional's own valence edge of InP, where that layer comes nearest to the defect. A formation energy has the Fermi level there, and exchanges atoms with H₂ molecules. Atoms keep their numbers in the clean stack. The near atoms' places count from the defect's centre, with z across the layers. Each is at its periodic image nearest that, so a bond may cross the cell's edge. An IAO charge is an atom's charge in our DFT code's intrinsic atomic orbitals. A distortion includes any shift of whole layers against each other, which so small a cell can exaggerate.", "band_edges_eV": {"HSE06": {"InP": {"valence": 0.0, "conduction": 1.32}, "amorphous HfO₂": {"valence": -1.52, "conduction": 4.03}}, "HISS": {"InP": {"valence": 0.0, "conduction": 1.7}, "amorphous HfO₂": {"valence": -1.91, "conduction": 4.45}}, "TASK": {"InP": {"valence": 0.0, "conduction": 1.78}, "amorphous HfO₂": {"valence": -1.11, "conduction": 4.2}}, "r²SCAN": {"InP": {"valence": 0.0, "conduction": 1.0}, "amorphous HfO₂": {"valence": -1.08, "conduction": 3.36}}, "G₀W₀ from HSE06, in the bulk crystal, on HSE06's scale, with no like correction to the defect's levels": {"known_error": "G₀W₀'s edges aren't shown to be better than the hybrids'. It has no vertex terms or vibrations, its gap of Si is 1.41 eV, or 26% over the 1.12 measured at room temperature, and a start from r²SCAN made seven crystals' gaps 6 to 15% narrower.", "InP": {"valence": -0.57, "conduction": 0.9}}}, "lowest held charges as the Fermi level rises through the gap of InP": {"HSE06": ["+1"], "HISS": ["+1"], "TASK": ["+1"], "r²SCAN": ["+1"]}, "charge_transition_levels": [{"charges": "+1/0", "eV": {"HSE06": 3.12, "HISS": 3.35, "TASK": 3.58, "r²SCAN": 2.87}, "against InP": {"over the conduction edge": ["HSE06", "HISS", "TASK", "r²SCAN"]}, "in_HSE06": {"both_charges_can_be_the_lowest": false, "mass_weighted_distortion_angstrom_root_u": 18.4, "that without the shift of the whole InP against the rest": 16.6, "note": "The two charges differ in their bonds, so the distortion and any relaxation energy include that rebonding, which may have a barrier.", "from the edges of InP, eV": {"over_valence": 3.12, "under_conduction": -1.8}, "from the edges of amorphous HfO₂, eV": {"over_valence": 4.65, "under_conduction": 0.91}, "at the fixed atoms of charge 0": {"vertical_level_eV": 0.93, "relaxation_energy_eV": 2.2}}}, {"charges": "+1/−1", "eV": {"HSE06": 2.07, "HISS": 2.3, "TASK": 2.11, "r²SCAN": 1.76}, "against InP": {"over the conduction edge": ["HSE06", "HISS", "TASK", "r²SCAN"]}, "in_HSE06": {"both_charges_can_be_the_lowest": true, "mass_weighted_distortion_angstrom_root_u": 15.1, "that without the shift of the whole InP against the rest": 12.9, "note": "The two charges differ in their bonds, so the distortion and any relaxation energy include that rebonding, which may have a barrier.", "from the edges of InP, eV": {"over_valence": 2.07, "under_conduction": -0.75}, "from the edges of amorphous HfO₂, eV": {"over_valence": 3.6, "under_conduction": 1.96}}}, {"charges": "0/−1", "eV": {"HSE06": 1.03, "HISS": 1.25, "TASK": 0.64, "r²SCAN": 0.65}, "against InP": {"in the gap": ["HSE06", "HISS", "TASK", "r²SCAN"]}, "in_HSE06": {"both_charges_can_be_the_lowest": false, "mass_weighted_distortion_angstrom_root_u": 16.4, "note": "The two charges differ in their bonds, so the distortion and any relaxation energy include that rebonding, which may have a barrier.", "from the edges of InP, eV": {"over_valence": 1.03, "under_conduction": 0.3}, "from the edges of amorphous HfO₂, eV": {"over_valence": 2.55, "under_conduction": 3.0}, "at the fixed atoms of charge 0": {"vertical_level_eV": 1.87, "relaxation_energy_eV": 0.84}, "at the fixed atoms of charge −1": {"vertical_level_eV": -0.22, "relaxation_energy_eV": 1.25}, "eV in a cell of twice the area": 1.03}}], "U = E(q+1) + E(q−1) − 2E(q), in eV, by q": {"0": {"HSE06": -2.1, "HISS": -2.09, "TASK": -2.94, "r²SCAN": -2.22}}, "charge_states": [{"charge": "+1", "formation_energy_eV": {"HSE06": -1.64, "HISS": -1.83, "r²SCAN": -1.4}, "in_HSE06": {"net_spin_moment_mu_B": 0, "atoms": [{"atom": "H222", "bonds_angstrom": {"H110": 0.748}, "iao_charge": 0.0}, {"atom": "In6", "bonds_angstrom": {"O103": 2.109, "O171": 2.145, "P14": 2.465, "P15": 2.547}, "bond_angles_degrees": [77.2, 87.8, 105.4, 118.4, 118.5, 145.3], "iao_charge": 0.75, "iao_charge_in_the_clean_stack": 0.56}, {"atom": "H110", "bonds_angstrom": {"H222": 0.748}, "iao_charge": 0.02, "iao_charge_in_the_clean_stack": -0.18}], "new_bonds_angstrom": {"H110–H222": 0.75}, "broken_bonds_angstrom": {"In6–H110": 4.22}, "largest_move_of_a_host_atom_angstrom": {"within 5 Å": 2.57, "beyond": 0.22}, "included_correction_for_periodic_images_eV": 0.05, "near_atoms_angstrom": {"P31": [0.82, 0.78, 0.45], "In23": [-0.58, -0.67, -1.15], "P26": [-2.01, -2.03, 0.54], "In39": [-0.62, 2.26, 1.99], "In40": [2.28, -0.62, 2.05], "In24": [2.32, 2.22, -1.03], "P12": [-2.19, 0.82, -2.54], "P13": [0.89, -2.26, -2.63], "In36": [-3.55, -0.66, 2.07], "In37": [-0.67, -3.57, 2.06], "In22": [2.19, -3.48, -0.76], "P44": [-2.11, 0.84, 3.53], "P45": [0.82, -2.12, 3.53], "In20": [-3.55, 2.17, -0.83], "P28": [-2.07, 3.78, 0.52], "P30": [3.79, -2.07, 0.6], "P15": [0.9, 3.81, -2.52], "H110": [1.95, 1.74, -5.04], "H222": [2.08, 2.42, -4.75], "P14": [3.88, -4.95, -1.94], "In6": [2.39, 5.63, -3.47], "O103": [1.16, -5.07, -4.78], "O171": [3.73, -5.65, -5.06]}}, "higher_forms_without_the_electronic_search": {"r²SCAN": [{"eV_higher": 1.26, "net_spin_moment_mu_B": 0, "new_bonds_angstrom": {"In24–H110": 1.87, "P31–H222": 1.42}, "broken_bonds_angstrom": {"In6–H110": 2.18, "In24–P31": 3.82}}, {"eV_higher": 1.52, "net_spin_moment_mu_B": 0, "new_bonds_angstrom": {"P16–H222": 1.42}, "broken_bonds_angstrom": {"P16–In24": 3.64}}, {"eV_higher": 1.65, "net_spin_moment_mu_B": 0, "new_bonds_angstrom": {"P30–H222": 1.43}, "broken_bonds_angstrom": {"In19–P30": 3.62}}, {"eV_higher": 1.68, "net_spin_moment_mu_B": 0, "new_bonds_angstrom": {"P31–H222": 1.43}, "broken_bonds_angstrom": {"In23–P31": 3.6}}, {"eV_higher": 1.95, "net_spin_moment_mu_B": 0, "new_bonds_angstrom": {"P31–H222": 1.42}, "broken_bonds_angstrom": {"P31–In39": 3.41}}]}}, {"charge": "0", "formation_energy_eV": {"HSE06": 1.48, "HISS": 1.51, "r²SCAN": 1.47}, "in_HSE06": {"net_spin_moment_mu_B": 1, "atoms": [{"atom": "H222", "bonds_angstrom": {"P31": 1.417}, "iao_charge": 0.01}, {"atom": "In23", "bonds_angstrom": {"P12": 2.579, "P13": 2.619, "P26": 2.653}, "bond_angles_degrees": [111.2, 117.3, 126.5], "iao_charge": 0.25, "iao_charge_in_the_clean_stack": 0.35}, {"atom": "P31", "bonds_angstrom": {"H222": 1.417, "In40": 2.568, "In39": 2.576, "In24": 2.583}, "bond_angles_degrees": [102.5, 102.7, 108.0, 111.4, 114.7, 115.8], "iao_charge": -0.16, "iao_charge_in_the_clean_stack": -0.32}], "new_bonds_angstrom": {"P31–H222": 1.42}, "broken_bonds_angstrom": {"In23–P31": 4.06}, "largest_move_of_a_host_atom_angstrom": {"within 5 Å": 1.17, "beyond": 0.13}, "hirshfeld_spins": {"In23": 0.29, "P13": 0.09, "P12": 0.08, "P26": 0.07}, "hyperfine_couplings_MHz": [{"atom": "In23", "isotope": "In-115", "isotropic": 4385.9, "principal_values": [4313.4, 4319.8, 4524.4]}, {"atom": "In8", "isotope": "In-115", "isotropic": 568.4, "principal_values": [553.2, 554.9, 597.0]}, {"atom": "P13", "isotope": "P-31", "isotropic": 474.3, "principal_values": [448.6, 457.9, 516.3]}, {"atom": "P12", "isotope": "P-31", "isotropic": 320.6, "principal_values": [297.1, 300.6, 364.1]}], "localised_orbitals": [{"eV": 1.05, "spin": "up", "filling": 1.0, "share_on_the_near_atoms": 0.62, "largest_shares": {"In23": 0.27, "P13": 0.1, "P12": 0.08, "P26": 0.07}}, {"eV": 1.8, "spin": "down", "filling": 0.0, "share_on_the_near_atoms": 0.52, "largest_shares": {"In23": 0.2, "P13": 0.08, "P12": 0.06, "In8": 0.06}}], "included_correction_for_periodic_images_eV": 0.0, "near_atoms_angstrom": {"H222": [0.0, 0.0, 0.0], "P31": [0.88, 0.88, 0.68], "In23": [-1.32, -1.37, -1.89], "P26": [-2.11, -2.06, 0.54], "In40": [2.27, -0.71, 2.14], "In39": [-0.74, 2.29, 2.11], "In24": [2.19, 2.22, -1.1], "P12": [-2.38, 0.87, -2.61], "P13": [0.95, -2.37, -2.74], "In37": [-0.75, -3.6, 2.05], "P45": [0.73, -2.17, 3.57], "In36": [-3.64, -0.69, 2.06], "In22": [2.13, -3.59, -0.81], "P44": [-2.2, 0.79, 3.56], "P30": [3.69, -2.13, 0.58], "In20": [-3.68, 2.15, -0.81], "P28": [-2.23, 3.72, 0.61]}}, "change of HSE06's formation energy in a cell of twice the area, eV": 0.0, "higher_forms_without_the_electronic_search": {"HSE06": [{"eV_higher": 0.04, "net_spin_moment_mu_B": 1, "new_bonds_angstrom": {"P16–H222": 1.47, "In24–H222": 2.12}, "broken_bonds_angstrom": {"P16–In24": 3.52}}], "r²SCAN": [{"eV_higher": 0.03, "net_spin_moment_mu_B": 1, "new_bonds_angstrom": {"P16–H222": 1.48, "In24–H222": 2.09}, "broken_bonds_angstrom": {"P16–In24": 3.51}}, {"eV_higher": 0.07, "net_spin_moment_mu_B": 1, "new_bonds_angstrom": {"P31–H222": 1.45}, "broken_bonds_angstrom": {"P31–In39": 3.13}}, {"eV_higher": 0.14, "net_spin_moment_mu_B": 1, "new_bonds_angstrom": {"P31–H222": 1.46}, "broken_bonds_angstrom": {"P31–In40": 3.07}}, {"eV_higher": 0.29, "net_spin_moment_mu_B": 1, "new_bonds_angstrom": {"P30–H222": 1.43}, "broken_bonds_angstrom": {"In19–P30": 3.63}}, {"eV_higher": 0.33, "net_spin_moment_mu_B": 1, "new_bonds_angstrom": {"P31–H222": 1.43}, "broken_bonds_angstrom": {"P31–In40": 3.6}}, {"eV_higher": 0.65, "net_spin_moment_mu_B": 1}]}}, {"charge": "−1", "formation_energy_eV": {"HSE06": 2.51, "HISS": 2.77, "r²SCAN": 2.12}, "in_HSE06": {"net_spin_moment_mu_B": 0, "atoms": [{"atom": "H222", "bonds_angstrom": {"In6": 1.843}, "iao_charge": -0.24}], "new_bonds_angstrom": {"In6–H222": 1.84, "H110–Hf144": 2.37}, "largest_move_of_a_host_atom_angstrom": {"within 5 Å": 1.92, "beyond": 0.11}, "included_correction_for_periodic_images_eV": 0.04, "near_atoms_angstrom": {"P31": [0.74, 0.69, 0.47], "In23": [-0.67, -0.74, -1.16], "P26": [-2.1, -2.09, 0.55], "In39": [-0.69, 2.19, 2.0], "In40": [2.21, -0.72, 2.03], "In24": [2.2, 2.17, -1.04], "P12": [-2.29, 0.77, -2.53], "P13": [0.83, -2.32, -2.62], "In36": [-3.62, -0.71, 2.07], "In37": [-0.73, -3.62, 2.06], "P44": [-2.17, 0.77, 3.55], "P45": [0.75, -2.18, 3.56], "In20": [-3.64, 2.12, -0.82], "In22": [2.17, -3.65, -0.85], "P30": [3.71, -2.18, 0.57], "P28": [-2.2, 3.7, 0.6], "H222": [3.69, 3.64, -3.15], "In6": [2.42, 4.8, -3.81]}}, "change of HSE06's formation energy in a cell of twice the area, eV": 0.01, "higher_forms_without_the_electronic_search": {"HSE06": [{"eV_higher": 0.07, "net_spin_moment_mu_B": 0, "new_bonds_angstrom": {"In24–H222": 1.98}}], "r²SCAN": [{"eV_higher": 0.11, "net_spin_moment_mu_B": 0, "new_bonds_angstrom": {"In6–H222": 2.08, "In24–H222": 2.05}}, {"eV_higher": 0.34, "net_spin_moment_mu_B": 0, "new_bonds_angstrom": {"In24–H222": 1.94}}, {"eV_higher": 0.52, "net_spin_moment_mu_B": 0, "new_bonds_angstrom": {"P16–H222": 1.47}}, {"eV_higher": 0.56, "net_spin_moment_mu_B": 0, "new_bonds_angstrom": {"P31–H222": 1.47}, "broken_bonds_angstrom": {"P31–In39": 3.03}}, {"eV_higher": 0.82, "net_spin_moment_mu_B": 0, "new_bonds_angstrom": {"In24–H110": 1.92, "P31–H222": 1.42}, "broken_bonds_angstrom": {"In24–P31": 3.91}}]}}], "agreement_of_the_functionals": {"formation_energies_of_one_sign": "3 of 3"}, "run_times": ["r²SCAN relaxation in our DFT code (221 atoms): 172 s on 16 vCPUs (AMD EPYC).", "search of the defect's forms with the learned potential PET-MAD, 2 runs (222 atoms): 211 to 359 s each on 16 vCPUs (AMD EPYC).", "r²SCAN single point with a search for lower states in our DFT code (221 atoms): 195 s on 32 vCPUs (AMD EPYC).", "r²SCAN rough single points on the proposed forms in our DFT code, 8 runs (222 atoms): 161 to 309 s each on 16 vCPUs (AMD EPYC, AMD EPYC 9755, Intel Xeon 6975P-C).", "r²SCAN relaxation in our DFT code, 26 runs (221 to 222 atoms): 14 to 79 s each on one H100.", "relaxations with a learned potential, and not DFT, 6 runs (222 atoms): 6 to 19 s each on one shared H100.", "r²SCAN single point with a search for lower states in our DFT code, 3 runs (222 atoms): 18 s each on one H100.", "HSE06 relaxation in our DFT code (221 atoms): 416 s on 32 vCPUs (AMD EPYC).", "HSE06 single point with a search for lower states in our DFT code (221 atoms): 71 s on one H200.", "HSE06 relaxation in our DFT code, 9 runs (222 to 443 atoms): 25 to 144 s each on one H100.", "HSE06 single point with a search for lower states in our DFT code, 6 runs (222 atoms): 65 to 95 s each on one H100.", "HISS single point with a search for lower states in our DFT code, 3 runs (222 atoms): 76 to 88 s each on one H100.", "HISS single point with a search for lower states in our DFT code (221 atoms): 102 s on one H200.", "TASK single point with a search for lower states in our DFT code, 3 runs (222 atoms): 18 to 19 s each on one H100.", "TASK single point with a search for lower states in our DFT code (221 atoms): 180 s on 32 vCPUs (AMD EPYC)."]}